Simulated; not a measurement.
{"formula": "Ba4Zn6F19", "space_group": "I23", "property": "orbital make-up of the electronic states", "method": {"name": "r²SCAN, with Löwdin's projections of the states", "program": "our DFT code", "known_error": "In our tests on 61 crystals, our DFT code and VASP agreed within 0.05 eV on a centre and 1 point on a share nine times in ten, but another choice of orbitals often changes a share by 10 to 60% of itself, and typically moves a centre by 0.1 eV, or by 0.3 for an early metal's d and 0.7 for a metal's p."}, "notes": ["Our DFT code projects the states on free atoms' orbitals, made orthogonal by Löwdin's method, and our own script averages over energy, so counts and shares are approximate.", "A shell's centre is the mean energy of the middle 80% of its filled states, over all its element's atoms, and its marks are the means around their 10% and 90% points. Its count includes its share of the bonds, so a formally empty shell has one too.", "In our tests against measurement (in arXiv:1505.05245 and arXiv:2007.11150), r²SCAN put the d states of Zn and Cd 1.6 to 3.2 eV too high.", "Energies are from the Fermi level, and states are counted down to −12 eV, or −17 for Ba 5p and Zn 3d. A shell may have gaps between its marks, so its centre is a mean and needn't be a level. Weight in a distant band can pull a mark far out, and the centre too.", "Densities of states are of both spins, and are converged to about 5%, except beside narrow peaks and in dips. Those at the Fermi level are averaged over about 0.1 eV, so beside a steep edge they take in its tail.", "The empty d shell of Ba is projected on for the shares, and not for the counts.", "The d shell of Ba is wide enough to take in part of the neighbours' states, so its weight at the Fermi level can be too high.", "These states are calculated without spin–orbit coupling, which would split Ba 5p."], "caution": "Some of these results are doubtful; see the notes after them.", "values": {"filled_shells": {"Ba 5p": {"electrons_per_atom": 6.0, "centre_eV": -15.36, "lower_mark_eV": -15.5, "upper_mark_eV": -14.3}, "Zn 3d": {"electrons_per_atom": 10.0, "centre_eV": -8.9, "lower_mark_eV": -10.2, "upper_mark_eV": -6.8}, "F 2p": {"electrons_per_atom": 5.7, "centre_eV": -8.36, "lower_mark_eV": -10.2, "upper_mark_eV": -6.8}}, "states_at_the_fermi_level_per_eV_per_atom": 0.073, "mean_states_per_eV_per_atom_in_ranges_from_the_fermi_level": {"−1.5 to 0 eV": 0.023, "−0.3 to 0 eV": 0.056, "0 to 0.3 eV": 0.086, "0 to 1.5 eV": 0.11}, "shares_at_the_fermi_level_percent": {"F 2p": 13, "Ba 5d": 3, "the rest": 84}, "states_at_the_fermi_level_per_eV_per_atom_of_its_element": {"Ba 5d": 0.015, "Zn 3d": 0.0, "F 2p": 0.014}}, "structure": {"cell": {"a": 9.47}, "sites": [["Ba", "8c", 0.1659, 0.1659, 0.1659], ["Zn", "12e", 0.1609, 0.5, 0], ["F", "2a", 0, 0, 0], ["F", "12d", 0.3494, 0, 0], ["F", "24f", 0.0423, 0.2887, 0.6717]], "relaxed_in": "r²SCAN", "starting_structure": "a calculated one from the Alexandria database"}, "ground_state": {"method": "r²SCAN", "program": "our DFT code", "energy_above_hull_meV_per_atom": 72, "magnetic_order": "none"}, "notes_on_the_results": {"notes": ["What a shell has below the lowest energy that is counted, as in the 2s bands of N, O and F, is left out, so its count can be short. That limit may run through a band here, so the marks and centres of F 2p may depend on it.", "Within 1.5 eV of the Fermi level the density of states, per eV and atom and averaged over about 0.1 eV, is highest (0.20) at +1.45 eV. Unaveraged, it is under 0.002, as in a gap or a very light band, from about −6.18 to −0.98 eV.", "The rest of the states lies in shells that aren't named, such as most elements' outer s, or in no orbital, as between the atoms. At the Fermi level it is so large that the named shells are a poor description. Most metals' empty p shells aren't projected on, so their neighbours' counts and shares take in part of that weight.", "The remaining notes are on the crystal's structure and ground state.", "The ground state's Fermi level lies about 1.0 eV above a gap of about 5.2 eV, with 1 electron between them for every 29 atoms.", "In our runs, under 1% of the halogen-rich crystals that began from a measured structure were metals without moments. So the real crystal may distort, split its valences or take moments, and have a gap, though HSE06 seldom opened one in such a metal's own structure."]}, "run_times": {"this_property": ["Our DFT code, r²SCAN single point with density of states, 2 runs (29 atoms, 6×6×6 k-mesh, 10×10×10 k-mesh for the density of states): 64 to 78 s each on 16 vCPUs (AMD EPYC).", "Of these, the runs added for the analysis of the shells (methods run: r²SCAN) used 17 vCPU-minutes.", "Of these, the runs added for the analysis of the Fermi level (methods run: r²SCAN) used 21 vCPU-minutes.", "A calculation may also rest on runs that weren't added for it."]}}